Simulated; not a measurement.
{"formula": "Sc2TaN3", "space_group": "Pnma", "property": "orbital make-up of the electronic states", "method": {"name": "r²SCAN, with Löwdin's projections of the states", "program": "our DFT code", "known_error": "In our tests on 61 crystals, our DFT code and VASP agreed within 0.05 eV on a centre and 1 point on a share nine times in ten, but another choice of orbitals often changes a share by 10 to 60% of itself, and typically moves a centre by 0.1 eV, or by 0.3 for an early metal's d and 0.7 for a metal's p."}, "notes": ["Our DFT code projects the states on free atoms' orbitals, made orthogonal by Löwdin's method, and our own script averages over energy, so counts and shares are approximate.", "A shell's centre is the mean energy of the middle 80% of its filled states, over all its element's atoms, and its marks are the means around their 10% and 90% points. Its count includes its share of the bonds, so a formally empty shell has one too.", "What a shell has below the lowest energy that is counted, as in the 2s bands of N, O and F, is left out, so its count can be short.", "Energies are from the Fermi level, and states are counted down to −12 eV. A shell may have gaps between its marks, so its centre is a mean and needn't be a level. Weight in a distant band can pull a mark far out, and the centre too.", "Densities of states are of both spins, and are converged to about 5%, except beside narrow peaks and in dips. Those at the Fermi level are averaged over about 0.1 eV, so beside a steep edge they take in its tail.", "The rest of the states lies in shells that aren't named, such as most elements' outer s, or in no orbital, as between the atoms. Most metals' empty p shells aren't projected on, so their neighbours' counts and shares take in part of that weight.", "The d shell of Sc is wide enough to take in part of the neighbours' states, so its weight in the filled states and at the Fermi level can be too high.", "These states are calculated without spin–orbit coupling, which would split Ta 5d."], "structure": {"cell": {"a": 6.268, "b": 4.432, "c": 9.415}, "sites": [["Sc", "4c", 0.1226, 0.25, 0.2473], ["Sc", "4c", 0.1259, 0.25, 0.917], ["Ta", "4c", 0.1257, 0.25, 0.5874], ["N", "4c", 0.3673, 0.25, 0.4199], ["N", "4c", 0.3748, 0.25, 0.75], ["N", "4c", 0.3789, 0.25, 0.0822]], "relaxed_in": "r²SCAN", "starting_structure": "a calculated one from the Alexandria database"}, "values": {"filled_shells": {"Sc 3d": {"electrons_per_atom": 1.5, "centre_eV": -4.38, "lower_mark_eV": -6.7, "upper_mark_eV": -0.8}, "Ta 5d": {"electrons_per_atom": 3.1, "centre_eV": -4.61, "lower_mark_eV": -7.1, "upper_mark_eV": -0.6}, "N 2p": {"electrons_per_atom": 4.2, "centre_eV": -5.18, "lower_mark_eV": -7.0, "upper_mark_eV": -3.5}}, "states_at_the_fermi_level_per_eV_per_atom": 0.25, "mean_states_per_eV_per_atom_in_ranges_from_the_fermi_level": {"−1.5 to 0 eV": 0.17, "−0.3 to 0 eV": 0.23, "0 to 0.3 eV": 0.25, "0 to 1.5 eV": 0.36}, "shares_at_the_fermi_level_percent": {"Ta 5d": 45, "Sc 3d": 32, "N 2p": 19, "the rest": 3}, "states_at_the_fermi_level_per_eV_per_atom_of_its_element": {"Sc 3d": 0.24, "Ta 5d": 0.67, "N 2p": 0.096}}, "ground_state": {"method": "r²SCAN", "program": "our DFT code", "energy_above_hull_meV_per_atom": 85, "magnetic_order": "none"}, "notes_on_the_results": {"notes": ["Within 1.5 eV of the Fermi level the density of states, per eV and atom and averaged over about 0.1 eV, is highest (0.47) at +1.15 eV. Within 1.5 eV of the Fermi level it is lowest (0.095) at the lower end of that range."]}, "run_times": {"this_property": ["Our DFT code, r²SCAN single point with density of states (24 atoms, 192 k-points, 1,155-point k-mesh for the density of states): 62 s on 16 vCPUs (AMD EPYC)."]}}